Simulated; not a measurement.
{"formula": "Hf2Au6In", "space_group": "C2/m", "property": "plasma frequency and Fermi velocity", "method": {"name": "r²SCAN", "program": "The DFT code and BoltzTraP2 26.3.1", "known_error": "In our tests on 28 metals, its plasma frequencies missed the measured ones by 13% in the median and were mostly too high, most of all in the magnets Fe and FeSn, at 1.7 and 2.6 times the measured."}, "notes": ["BoltzTraP2 interpolated the bands from 996 irreducible k-points. The sums over the Fermi surface are at 300 K, without spin–orbit coupling. The plasma frequency is Drude's, unscreened. All electrons are taken to have one mean free path λ, which isn't calculated. Correlations that make electrons heavier are left out."], "values": {"plasma_frequency_eV": 3.89, "rms_fermi_velocity_1e5_m_per_s": 6.63, "resistivity_times_mean_free_path_1e-16_ohm_m2": 22.9, "lowest_plasma_frequency_eV": 3.14, "highest_plasma_frequency_eV": 4.48, "resistivity_times_mean_free_path_along_best_axis_1e-16_ohm_m2": 16.9, "resistivity_times_mean_free_path_along_worst_axis_1e-16_ohm_m2": 34.2}, "structure": {"cell": {"a": 5.011, "b": 15.344, "c": 5.007, "beta": 119.79}, "sites": [["Hf", "4g", 0, 0.1636, 0], ["Au", "4i", 0.3317, 0, 0.1696], ["Au", "8j", 0.1634, 0.3318, 0.3301], ["In", "2c", 0, 0, 0.5]], "relaxed_in": "r²SCAN", "starting_structure": "a calculated one from the Alexandria database"}, "ground_state": {"method": "r²SCAN", "program": "dft", "energy_above_hull_meV_per_atom": 27, "magnetic_order": "none"}, "notes_on_the_results": {"notes": ["The plasma frequency is 4.48 eV at 11° from a, 3.93 along b and 3.14 at 11° from the normal to the ab plane, with a root mean square of 3.89. On their own k-mesh, these sums have 0.24 states per eV and atom at the Fermi level.", "The resistivity times λ is 16.9 × 10⁻¹⁶ Ω m² at 10° from a, 23.3 along b and 34.2 at 10° from the normal to the ab plane, with a harmonic mean of 22.9."]}, "run_times": {"this_property": ["r²SCAN single point with band energies, 5 runs (9 atoms, 320 k-points): from 16 s (bands at 160 k-points) to 30 s (bands at 996 k-points) on 16 vCPUs (AMD EPYC), summing to 2.0 min.", "BoltzTraP2, band interpolation and Boltzmann transport, 3 runs (9 atoms, 4 bands): from 5 s (160 irreducible k-points) to 8 s (996 irreducible k-points) on 4 vCPUs (Intel Xeon), summing to 18 s.", "Together these used 33 vCPU-minutes."]}}